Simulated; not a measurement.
{"formula": "Ba2NbWN5", "space_group": "Cmc2_1", "property": "relaxed structure and formation energy", "method": {"name": "r²SCAN", "program": "dft", "known_error": "On compounds other than oxides and halides in our tests, it missed measured formation enthalpies by 0.06 eV per atom and volumes by 1.6% on average. Its competing phases and elements may have used any of our builds. Put on one zero, their energies agreed within 0.13 meV per atom in nine of ten, but about one magnetic run in fifty ended in another state."}, "notes": ["A learned potential took the relaxation's first steps, and DFT finished it. No distortion of lower symmetry was looked for, except any that an order of spins or orbitals brings, so the crystal may be unstable against one.", "The values with spin–orbit coupling rest on a further run, with no atom moved. All the others leave it out.", "The hull is built from a list of measured and predicted phases of these elements, in the same method. Most of those were relaxed by a learned potential and then loosely by DFT, which in a few left the potential's cell as it was.", "In our tests the cohesive energies of 22 transition metals missed by 0.4 eV per atom on average, and a compound carries its elements' errors in proportion.", "A label such as Ba1 counts that element's sites, in the structure's order.", "The formation energy is relative to bcc Ba, bcc Nb, bcc W and N₂ molecules.", "Our list of phases has no other structure of this formula, so none was compared.", "The gap in r²SCAN is typically 20 to 30% too narrow, by our tests."], "values": {"formation_energy_eV_per_atom": -1.032, "energy_above_hull_meV_per_atom": 32, "cohesive_energy_eV_per_atom": 5.75, "band_gap_eV": 2.16, "gap_is_direct": false, "least_direct_gap_eV": 2.36, "density_g_per_cm3": 6.81, "volume_Å3_per_atom": 16.85, "magnetic_order": "none", "formation_energy_with_spin_orbit_eV_per_atom": -1.026, "band_gap_with_spin_orbit_eV": 2.1, "least_direct_gap_with_spin_orbit_eV": 2.32, "dimensions_of_bonding": 3, "is_polar": true, "nearest_neighbours_Å": {"W–N": 1.78, "Nb–N": 1.81, "Ba–N": 2.75}, "neighbours": {"Ba1": "8 N at 2.75 to 3.18 Å", "Ba2": "7 N at 2.75 to 3.14 Å [1 more N at 3.56 Å]", "Nb": "6 N (1 at 1.81, 2 at 2.06, 2 at 2.40 and 1 at 2.81 Å), 2 W at 3.17 Å and 2 Nb at 3.37 Å [NbN₆ octahedron, uneven bonds, angles 71 to 110°]", "W": "4 N (1 at 1.78, 1 at 1.86 and 2 at 1.94 Å), 2 Nb at 3.17 Å and 2 W at 3.37 Å [WN₄ tetrahedron, angles 103 to 121°]", "N1": "2 W at 1.94 Å (121° apart), 1 Nb at 2.81 Å and 1 Ba at 2.97 Å", "N2": "2 Nb at 2.06 Å (110° apart) and 3 Ba (1 at 2.81 and 2 at 2.92 Å)", "N3": "1 W at 1.86 Å, 2 Nb at 2.40 Å and 3 Ba (1 at 3.14 and 2 at 3.18 Å)", "N4": "1 Nb at 1.81 Å and 4 Ba (2 at 2.75 and 2 at 2.76 Å)", "N5": "1 W at 1.78 Å and 4 Ba (2 at 2.75 and 2 at 2.87 Å)"}, "shortest_distances_of_other_pairs_Å": {"Ba–Ba": 3.37, "Ba–Nb": 3.5, "Ba–W": 3.61}, "lowest_mixture_of_other_formulas": [{"formula": "BaNb2N4", "space_group": "Pa-3", "share_of_atoms": 0.389, "formation_energy_eV_per_atom": -1.197, "structure_is_from": "the Materials Project"}, {"formula": "Ba2W2N5", "space_group": "C2/m", "share_of_atoms": 0.375, "formation_energy_eV_per_atom": -0.921, "structure_is_from": "Alexandria"}, {"formula": "Ba3WN4", "space_group": "Pbca", "share_of_atoms": 0.222, "formation_energy_eV_per_atom": -1.139, "structure_is_from": "the Materials Project"}, {"formula": "N2", "space_group": "Pa-3", "share_of_atoms": 0.014, "formation_energy_eV_per_atom": -0.016, "structure_is_from": "the Materials Project"}], "energy_above_that_mixture_meV_per_atom": 32}, "structure": {"cell": {"a": 3.374, "b": 15.657, "c": 11.48}, "sites": [["Ba", "4a", 0, 0.1148, 0], ["Ba", "4a", 0, 0.1362, 0.3577], ["Nb", "4a", 0, 0.2155, 0.6429], ["W", "4a", 0, 0.4423, 0.2332], ["N", "4a", 0, 0.0366, 0.6557], ["N", "4a", 0, 0.2919, 0.0411], ["N", "4a", 0, 0.328, 0.2787], ["N", "4a", 0, 0.329, 0.6733], ["N", "4a", 0, 0.498, 0.3684]], "relaxed_in": "r²SCAN", "before_relaxation": {"source": "a calculated one from the Alexandria database", "space_group": "Cmc2_1", "cell": {"a": 3.418, "b": 15.756, "c": 11.586}, "sites": [["Ba", "4a", 0, 0.1152, 0], ["Ba", "4a", 0, 0.1361, 0.3562], ["Nb", "4a", 0, 0.2145, 0.6424], ["W", "4a", 0, 0.4418, 0.2339], ["N", "4a", 0, 0.0368, 0.6572], ["N", "4a", 0, 0.2928, 0.0411], ["N", "4a", 0, 0.3272, 0.2801], ["N", "4a", 0, 0.3294, 0.6728], ["N", "4a", 0, 0.498, 0.3695]]}}, "notes_on_the_results": {"notes": ["Through its 8 N, Ba1 shares faces with 2 Ba, edges with 4 Ba, 3 Nb and 2 W, and corners with 4 Ba, 3 Nb and 2 W. Through its 7 N, Ba2 shares faces with 2 Ba, edges with 4 Ba and 3 Nb, and corners with 4 Ba, 2 Nb and 3 W. Through its 6 N, Nb shares edges with 6 Ba, 2 Nb and 2 W, and corners with 5 Ba. Through its 4 N, W shares edges with 2 Ba and 2 Nb, and corners with 5 Ba and 2 W (W–N–W 121°).", "No moments survive from a start with parallel spins.", "The band gap is indirect, from a point near k = (0.3, 1, 0) to the zone-boundary point k = (0.5, 0.5, 0). The least direct gap lies at a point near k = (0.27, 0, 0). Here k is in the reciprocal axes of the conventional cell."]}, "run_times": {"relaxation_and_ground_state": ["The learned potential PET-MAD, first guess at the structure, which DFT may not use (18 atoms): 12 s on 4 vCPUs (AMD EPYC).", "r²SCAN single point, 3 runs (18 atoms): from 11 s (20 k-points) to 34 s (144 k-points) on 4 vCPUs (AMD EPYC), summing to 78 s.", "r²SCAN relaxation (18 atoms, 40 k-points, 8 steps): 15 s on 16 vCPUs (AMD EPYC).", "r²SCAN single point with band energies, 2 runs (18 atoms, 40 k-points): 9 s (bands at 52 k-points) and 18 s (bands at 67 k-points) on 16 vCPUs (AMD EPYC).", "r²SCAN single point with band energies, 2 runs (18 atoms, 40 k-points): 22 s (bands at 22 k-points) and 22 s (bands at 11 k-points) on 4 vCPUs (AMD EPYC).", "r²SCAN+SOC single point with band energies (18 atoms, 20 k-points, bands at 12 k-points): 19 s on 16 vCPUs (AMD EPYC).", "Together these used 25 vCPU-minutes."]}}